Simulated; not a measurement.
{"formula": "CuZn5", "space_group": "P-62m", "property": "optical response and colour of a metal", "method": {"name": "r²SCAN", "program": "dft", "known_error": "In our tests on 21 metals, its reflectance near 633 nm missed the measured one by 4 percentage points in the median, but by 19 to 28 in copper, TiN and AuAl₂, and in an earlier test by 38 in VN."}, "notes": ["The spectrum is that of independent particles, without local fields or spin–orbit coupling. The free electrons' damping isn't calculated, but taken as 0.1 eV. The transitions between bands are smeared by 0.1 eV, and their lifetimes, which would smooth peaks and dips, are left out.", "A reflectance is a flat surface's at normal incidence, and the colour is that of its mirror reflection in daylight. They and ε are means over polarisations. The film is free-standing and has that mean ε, and the sunlight is AM1.5G. The sphere is far smaller than the wavelength, and a value for a range is a mean over photon energy.", "The lowest plasmon is taken as the first energy at which ε₁ rises through zero with an ε₂ under 2, or under 5 if that zero is sharp. The strongest peak of energy loss can lie far higher. Over 8 eV ε₁ often grazes zero, so the plasmon can be many eV wide, and another zero could have counted. Its energy hasn't been tested against measurement."], "structure": {"cell": {"a": 4.691, "c": 4.221}, "sites": [["Cu", "1a", 0, 0, 0], ["Zn", "2c", "1/3", "2/3", 0], ["Zn", "3g", 0.3263, 0, 0.5]], "relaxed_in": "r²SCAN", "starting_structure": "a calculated one from the Open Quantum Materials Database"}, "values": {"unscreened_plasma_energy_of_free_electrons_eV": 7.75, "least_unscreened_plasma_energy_over_polarisations_eV": 7.37, "polarisation_of_plasmon_and_onset": "along c", "lowest_plasmon_eV": 12.08, "interband_onset_eV": null, "reflectance_percent": {"450 nm": 75, "550 nm": 69, "633 nm": 65, "650 nm": 63}, "permittivity_at_633_nm": {"ε1": 2.2, "ε2": 43}, "interband_ε2": {"0.5 eV": 66, "0.75 eV": 18, "1 eV": 6.6, "1.25 eV": 4.3, "1.5 eV": 11, "2 eV": 43, "3 eV": 19, "5 eV": 3.7}, "colour_CIELAB": {"L*": 86, "a*": 0, "b*": -5, "C*": 5}, "sunlight_absorbed_by_an_opaque_piece_percent": 27, "daylight_through_a_10_nm_film_percent": 9, "width_of_hyperbolic_range_eV": 0.0, "absorption_of_a_small_sphere_in_water_um2_per_um3": {"400 to 700 nm": 6.6, "700 to 1350 nm": 5.1}, "mean_interband_ε2_from_800_to_2500_nm": 15}, "ground_state": {"method": "r²SCAN", "program": "dft", "energy_above_hull_meV_per_atom": 0, "magnetic_order": "none"}, "notes_on_the_results": {"notes": ["The free electrons' plasma energy is 7.75 eV (7.4 across c and 8.4 along c). The plasmon is given for light polarised along c, where the crystal conducts best. That polarisation's ε₁ first rises through zero at 1.33 eV, but with an ε₂ of 12 that is too damped to count as a plasmon. The lowest zero that is sharp, or has little loss, is the plasmon at 12.08 eV.", "Up to 8 eV, the mean ε₂ of the transitions between bands has a local peak of 43 at 2.0 eV. For light polarised along c, the ε₂ of the transitions between bands is already over 1 at 0.3 eV, the lowest energy that is looked at, so no onset is given. A clear window, in which it stays under 1 just above the plasmon, is looked for only where the plasmon lies under 5 eV.", "At 633 nm, by axis, ε is 4.4 + 43i across c and −2.2 + 44i along c. Depending on the polarisation, it reflects 64% across c and 66% along c, a contrast of 2 points.", "Between 0.5 and 5 eV, a small sphere of it in water absorbs with its most prominent peak at 1.47 eV, where its cross-section for each volume is 16 μm² per μm³ and ε is −3.9 + 7.2i for the polarisation that absorbs most. By 5 eV that cross-section has risen further, to 85. The sphere's plasmon needs ε₁ near −3.5 and a small ε₂.", "From 1.34 eV to 1.50 eV, ε₁ is negative for one polarisation and positive for another, and that is the widest of several such stretches. But to count as hyperbolic it has to be larger in size than ε₂ in both, and no such range is 0.05 eV wide. Within that stretch it comes nearest at 1.47 eV, where ε is −3.9 + 7.2i across c and 7.9 + 21i along c."]}, "run_times": {"this_property": ["r²SCAN single point with independent-particle optics (6 atoms, 810 k-points, 68 bands, k·p interpolation between the k-points): 43 s on 4 vCPUs (AMD EPYC)."]}}